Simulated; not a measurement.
{"formula": "SrNi2Ga2", "space_group": "I4/mmm", "property": "plasma frequency and Fermi velocity", "method": {"name": "r²SCAN", "program": "The DFT code and BoltzTraP2 26.3.1", "known_error": "In our tests on 28 metals, its plasma frequencies missed the measured ones by 13% in the median and were mostly too high, most of all in the magnets Fe and FeSn, at 1.7 and 2.6 times the measured."}, "notes": ["BoltzTraP2 interpolated the bands from 525 irreducible k-points. The sums over the Fermi surface are at 300 K, without spin–orbit coupling. The plasma frequency is Drude's, unscreened. All electrons are taken to have one mean free path λ, which isn't calculated. Correlations that make electrons heavier are left out."], "caution": "The crystal's structure or ground state is in some doubt; see the notes after the results.", "structure": {"cell": {"a": 4.151, "c": 10.547}, "sites": [["Sr", "2a", 0, 0, 0], ["Ni", "4d", 0, 0.5, 0.25], ["Ga", "4e", 0, 0, 0.357]], "relaxed_in": "r²SCAN", "starting_structure": "a calculated one from the Open Quantum Materials Database"}, "values": {"plasma_frequency_eV": 5.27, "rms_fermi_velocity_1e5_m_per_s": 5.39, "resistivity_times_mean_free_path_1e-16_ohm_m2": 10.0, "lowest_plasma_frequency_eV": 4.65, "highest_plasma_frequency_eV": 5.55, "resistivity_times_mean_free_path_along_best_axis_1e-16_ohm_m2": 8.54, "resistivity_times_mean_free_path_along_worst_axis_1e-16_ohm_m2": 15.2}, "ground_state": {"method": "r²SCAN", "program": "dft", "energy_above_hull_meV_per_atom": 49, "magnetic_order": "none"}, "notes_on_the_results": {"notes": ["The plasma frequency is 5.55 eV in the ab plane and 4.65 along c, with a root mean square of 5.27. On their own k-mesh, these sums have 0.66 states per eV and atom at the Fermi level.", "The resistivity times λ is 8.54 × 10⁻¹⁶ Ω m² in the ab plane and 15.2 along c, with a harmonic mean of 10.0.", "The remaining notes are on the crystal's structure and ground state.", "Another structure of this formula, one from Alexandria in space group Fddd, lies 18 meV per atom below the crystal."]}, "run_times": {"this_property": ["r²SCAN single point with band energies, 4 runs (5 atoms, 512 k-points): from 8 s (bands at 89 k-points) to 16 s (bands at 320 k-points) on 4 vCPUs (Intel Xeon), summing to 51 s.", "r²SCAN single point with band energies (5 atoms, 512 k-points, bands at 525 k-points): 7 s on 16 vCPUs (Intel Xeon).", "BoltzTraP2, band interpolation and Boltzmann transport, 3 runs (5 atoms, 5 bands): from 5 s (89 irreducible k-points) to 7 s (525 irreducible k-points) on 4 vCPUs (AMD EPYC), summing to 18 s.", "Together these used 6.5 vCPU-minutes."]}}